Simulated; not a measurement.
{"formula": "RbHoSnI6", "space_group": "P312", "property": "refractive index and optical absorption", "method": {"name": "r²SCAN+rVV10 by independent particles, moved to HSE06's gap, without excitons, local fields, phonons or spin–orbit coupling", "program": "our DFT code", "known_error": "We have no test with 4f electrons held in the core, and in our tests on 54 other crystals with direct gaps over 1.2 eV, it missed the refractive index measured below the gap by 3% on average."}, "notes": ["If p, d or f levels of I form a band edge, spin–orbit coupling mixes them, which can shrink the spread between polarisations. The 4f electrons of Ho are held in the core, so every transition from or to them is missing, and the real crystal can absorb light below these onsets.", "The onsets share the error of HSE06's gap. In our tests on six semiconductors with 4f electrons in the core, HSE06's gap was narrower than the measured one, mostly an edge of absorption, by 0.35 eV on average and by up to 0.6.", "Coordinates of k are in the reciprocal axes of the conventional cell.", "The remaining notes are on the crystal's structure and ground state.", "Ho is calculated as trivalent, with its 4f electrons held in the core, so their moment and levels are left out. Its PAW file is pslibrary's, regenerated with an added f projector that was set by agreement with VASP.", "The gap in r²SCAN+rVV10 is usually too narrow, but the 4f levels that are left out, above all Pr's and Tb's, can really lie inside a wide gap, and make the real one narrower still.", "With spin–orbit coupling a gap in r²SCAN+rVV10 is usually too narrow, so it needn't be nearer the real one than the gap without.", "The ground state's values with spin–orbit coupling are our DFT code's without it, plus the changes that VASP finds in r²SCAN, since our DFT code can't add it with our PAW files that hold 4f electrons in the core."], "caution": "Some of these results are doubtful; see the notes after them.", "values": {"refractive_index_at_long_wavelengths": 2.1, "electronic_permittivity": 4.4, "refractive_index_at_589_nm": 2.23, "refractive_index_at_589_nm_by_polarisation": {"across c": 2.26, "along c": 2.16}, "birefringence_at_long_wavelengths": 0.068, "birefringence_at_589_nm": 0.104, "abbe_number": 11, "onset_of_direct_absorption_at_1_per_μm_eV": 3.55, "onset_above_band_gap_eV": 0.0, "onset_of_direct_absorption_at_10_per_μm_eV": 3.62, "direct_absorption_at_589_nm_per_μm": 0, "efficiency_of_an_ideal_solar_cell_0.5_μm_thick_by_direct_absorption_percent": 1.1}, "structure": {"cell": {"a": 7.988, "c": 7.527}, "sites": [["Rb", "1a", 0, 0, 0], ["Ho", "1d", "1/3", "2/3", 0.5], ["Sn", "1f", "2/3", "1/3", 0.5], ["I", "6l", 0.0142, 0.379, 0.2643]], "relaxed_in": "r²SCAN+rVV10", "starting_structure": "a calculated one from the Alexandria database"}, "ground_state": {"method": "r²SCAN+rVV10", "program": "our DFT code", "energy_above_hull_meV_per_atom": 32, "magnetic_order_without_4f_moments": "none"}, "notes_on_the_results": {"notes": ["Every transition is moved up by 0.45 eV, which makes the least direct gap 3.55 eV, as in HSE06. That is also its band gap.", "The transition across r²SCAN+rVV10's least direct gap, at a point near k = (0.67, −0.33, 0.27), is allowed: its Kane energy 2|p|²/m is 1.99 eV, as a mean over polarisations (3.0 across c and 0.00 along c).", "Some polarisation reaches 1 per μm at 3.55 eV, and at 3.68 eV all of them do, a spread of 0.13 eV. By axis, it is first reached at 3.55 eV across c and 3.68 eV along c.", "Up to 11 eV, the mean ε₂, smoothed by 0.1 eV, has peaks of 7.9 at 3.8 eV, 6.9 at 5.3 eV, 4.4 at 6.7 eV and 4.1 at 7.7 eV.", "Spin–orbit coupling, which is left out, narrows the least direct gap by an estimated 0.26 eV, and may move the onsets by as much.", "The remaining notes are on the crystal's structure and ground state.", "The ground state's band edges weren't searched for again with spin–orbit coupling, so its gap with that may be too wide."]}, "run_times": {"this_property": ["Our DFT code, HSE06 single point with band energies (9 atoms, 3×3×3 k-mesh, bands at 4 k-points): 1.9 min on 16 vCPUs (Intel Xeon).", "Our DFT code, r²SCAN+rVV10 single point with independent-particle optics (9 atoms, 4×4×4 k-mesh, 142 bands, k·p interpolation between the k-points): 95 s on 4 vCPUs (Intel Xeon).", "Our DFT code, r²SCAN+rVV10 single point with independent-particle optics (9 atoms, 4×4×4 k-mesh, 1 k-point for the optics, 31 empty bands): 86 s on 4 vCPUs (Intel Xeon).", "Together these used 43 vCPU-minutes."]}}